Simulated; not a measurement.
{"formula": "Ba3(UO2)2(As2O7)(AsO4)2", "space_group": "C2/c", "property": "relaxed structure and formation energy", "method": {"name": "r²SCAN", "program": "dft", "known_error": "On compounds of Pa to Cm in our tests, with or without rVV10, it missed over 50 measured formation enthalpies by 0.07 to 0.08 eV per atom and 147 volumes by 2.2% on average. Its competing phases and elements may have used any of our builds. Put on one zero, their energies agreed within 0.13 meV per atom in nine of ten, but about one magnetic run in fifty ended in another state."}, "notes": ["A learned potential took the relaxation's first steps, and DFT finished it. No distortion of lower symmetry was looked for, except any that an order of spins or orbitals brings, so the crystal may be unstable against one.", "The values with spin–orbit coupling rest on a further run, with no atom moved. All the others leave it out. With Pa to Cm we haven't tested the coupling's effect on the formation energy against measurement, and it can differ much between functionals and between programs.", "The hull is built from a list of measured and predicted phases of these elements, in the same method. Most of those were relaxed by a learned potential and then loosely by DFT, which in a few left the potential's cell as it was.", "In our tests the cohesive energies of Th to Cm missed by up to 1 eV per atom.", "A label such as Ba1 counts that element's sites, in the structure's order.", "The formation energy is relative to bcc Ba, α-U, black As (not its usual form) and O₂ molecules.", "Our list of phases has no other structure of this formula, so none was compared.", "Uranium has no stable isotope, so this crystal is radioactive.", "Where empty 5f levels set the gap, that in r²SCAN can be far narrower than a hybrid functional's, and we haven't tested it against measurement.", "With spin–orbit coupling a gap in r²SCAN is usually too narrow, so it needn't be nearer the real one than the gap without."], "caution": "Some of these results are doubtful; see the notes after them.", "structure": {"cell": {"a": 19.189, "b": 9.636, "c": 9.636, "beta": 95.25}, "sites": [["Ba", "4e", 0, 0.1186, 0.25], ["Ba", "8f", 0.1321, 0.4586, 0.6053], ["U", "8f", 0.182, 0.0331, 0.0754], ["As", "8f", 0.0408, 0.2498, 0.9059], ["As", "8f", 0.1894, 0.2503, 0.3244], ["O", "4e", 0, 0.8222, 0.25], ["O", "8f", 0.0183, 0.3069, 0.4915], ["O", "8f", 0.0731, 0.0966, 0.9712], ["O", "8f", 0.0954, 0.3728, 0.8635], ["O", "8f", 0.1257, 0.2572, 0.1912], ["O", "8f", 0.1331, 0.0395, 0.7074], ["O", "8f", 0.1595, 0.1788, 0.4679], ["O", "8f", 0.212, 0.4141, 0.3696], ["O", "8f", 0.2321, 0.105, 0.9454], ["O", "8f", 0.2484, 0.3478, 0.7382]], "relaxed_in": "r²SCAN", "before_relaxation": {"source": "a measured one from the Crystallography Open Database", "space_group": "C2/c", "cell": {"a": 19.246, "b": 9.536, "c": 9.619, "beta": 95.58}, "sites": [["Ba", "4e", 0, 0.1188, 0.25], ["Ba", "8f", 0.1312, 0.4561, 0.6054], ["U", "8f", 0.1812, 0.0334, 0.0768], ["As", "8f", 0.0414, 0.2493, 0.906], ["As", "8f", 0.1896, 0.2504, 0.3253], ["O", "4e", 0, 0.8211, 0.25], ["O", "8f", 0.0171, 0.309, 0.4913], ["O", "8f", 0.0726, 0.0938, 0.9705], ["O", "8f", 0.0971, 0.3711, 0.8647], ["O", "8f", 0.1265, 0.2558, 0.1888], ["O", "8f", 0.1333, 0.0435, 0.7066], ["O", "8f", 0.158, 0.179, 0.4669], ["O", "8f", 0.2128, 0.4159, 0.3701], ["O", "8f", 0.2286, 0.1101, 0.947], ["O", "8f", 0.248, 0.3518, 0.7348]]}}, "values": {"formation_energy_eV_per_atom": -2.451, "energy_above_hull_meV_per_atom": 0, "cohesive_energy_eV_per_atom": 5.4, "band_gap_eV": 2.75, "gap_is_direct": true, "least_direct_gap_eV": 2.75, "density_g_per_cm3": 5.58, "volume_Å3_per_atom": 15.84, "magnetic_order": "none", "formation_energy_with_spin_orbit_eV_per_atom": -2.458, "band_gap_with_spin_orbit_eV": 2.47, "least_direct_gap_with_spin_orbit_eV": 2.47, "dimensions_of_bonding": 3, "is_polar": false, "nearest_neighbours_Å": {"As–O": 1.66, "U–O": 1.79, "Ba–O": 2.69}, "neighbours": {"Ba1": "11 O at 2.86 to 3.20 Å [2 more O at 3.60 Å]", "Ba2": "9 O at 2.69 to 3.10 Å [1 more O at 3.72 Å]", "U": "7 O (2 at 1.79 and 5 at 2.31 to 2.70 Å, the nearest two 179° apart)", "As1 and As2": "4 O at 1.66 to 1.77 Å [AsO₄ tetrahedron, angles 95 to 120°]", "O1": "2 As at 1.77 Å (134° apart) and 1 Ba at 2.86 Å", "O2 and O4": "1 As at 1.66 to 1.67 Å and 2 Ba at 2.77 to 2.95 Å", "O3 and O8": "1 As at 1.68 to 1.70 Å, 1 U at 2.32 to 2.35 Å and 2 Ba at 2.89 to 3.20 Å", "O5": "1 As at 1.69 Å, 1 U at 2.70 Å and 2 Ba at 2.86 and 2.87 Å", "O6 and O9": "1 U at 1.79 Å and 1 Ba at 3.03 to 3.04 Å", "O7": "1 As at 1.69 Å, 1 U at 2.31 Å and 1 Ba at 3.07 Å", "O10": "1 As at 1.68 Å, 1 U at 2.43 Å and 1 Ba at 2.69 Å"}, "lowest_mixture_of_other_formulas": [{"formula": "Ba2UO2(AsO4)2", "space_group": "P2_1/c", "share_of_atoms": 0.536, "formation_energy_eV_per_atom": -2.557}, {"formula": "BaAs2O6", "space_group": "P6_3/mcm", "share_of_atoms": 0.321, "formation_energy_eV_per_atom": -1.915, "structure_is_by_analogy": true}, {"formula": "UO3", "space_group": "I4/mmm", "share_of_atoms": 0.143, "formation_energy_eV_per_atom": -3.24, "structure_is_from": "our own calculations"}], "energy_above_that_mixture_meV_per_atom": -3}, "measured": ["Measured at an unlisted temperature: a = 19.246 Å, b = 9.536 Å, c = 9.619 Å and β = 95.58° (Alekseev et al., Crystal Growth & Design, 2011; COD 4500999). The relaxed volume is 1.0% larger. In the measured cell, the relaxed fractional coordinates put every atom within 0.09 Å of its measured place.", "Measured: volume 15.69 Å³/atom (293 K, diffraction)."], "notes_on_the_results": {"notes": ["Through its 11 O, Ba1 shares faces with 2 U, edges with 2 Ba and 4 As, and corners with 4 Ba, 2 U and 2 As. Through its 9 O, Ba2 shares edges with 2 Ba, 2 U and 2 As, and corners with 2 Ba, 2 U and 4 As. Through its 7 O, U shares a face with 1 Ba, edges with 2 Ba and 1 As, and corners with 3 Ba and 3 As. Through its 4 O, As1 shares edges with 2 Ba, and corners with 3 Ba, 1 U and 1 As (As–O–As 134°). Through its 4 O, As2 shares edges with 2 Ba and 1 U, and corners with 2 Ba and 2 U.", "The relaxed crystal is itself among the listed phases, one from the Materials Project, and the Materials Project or the COD lists a sample in its space group.", "No moments survive from a start with parallel spins.", "The band gap is direct, at a point near k = (0, 0.5, 0). The conduction bands are as low at the zone-boundary point k = (1, 0, 0), to within 0.01 eV. Here k is in the reciprocal axes of the conventional cell.", "Its band edges weren't searched for again with spin–orbit coupling, so its gap with that may be too wide."]}, "run_times": {"relaxation_and_ground_state": ["The learned potential PET-OMat, first guess at the structure, which DFT may not use (56 atoms): 15 s on 4 vCPUs (Intel Xeon).", "r²SCAN single point, 2 runs (56 atoms): 15 s (15 k-points, spin-polarised) and 25 s (48 k-points) on 16 vCPUs (AMD EPYC).", "r²SCAN single point (56 atoms, 6 k-points): 36 s on 4 vCPUs (Intel Xeon).", "r²SCAN relaxation (56 atoms, 15 k-points, 9 steps): 2.7 min on 16 vCPUs (AMD EPYC).", "r²SCAN single point with band energies, 2 runs (56 atoms, 15 k-points): 24 s (bands at 15 k-points) and 42 s (bands at 50 k-points) on 16 vCPUs (AMD EPYC).", "r²SCAN+SOC single point with band energies (56 atoms, 6 k-points, bands at 12 k-points): 44 s on 16 vCPUs (AMD EPYC).", "Together these used 86 vCPU-minutes."]}}